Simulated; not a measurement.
{"formula": "Pd4BiAs3", "space_group": "Imm2", "property": "Bader charges", "method": {"name": "r²SCAN, with Bader's analysis of the density", "program": "our DFT code", "known_error": "In our tests on over 100 crystals, our DFT code's and VASP's mean charges of an element differed by 0.01 e in the median, and by about 0.3 e at most, in perchlorates, where our DFT code's match a calculation with all the electrons."}, "notes": ["Sites are numbered by element in the order of the structure's list, and are given only where an element's atoms differ by 0.05 e or more.", "A Bader charge is not an oxidation state: in a salt it's usually smaller, and in an alloy it also counts how the atoms share the space.", "Our own script averages the atoms' charges, and gives any maximum of the density on a bond between two like atoms of a non-metal or metalloid to those atoms.", "Electrons between the atoms, as in an electride, count as an atom's unless the density has a maximum there.", "The values leave out spin–orbit coupling."], "values": {"mean_charges_e": {"Pd": -0.15, "Bi": 0.58, "As": 0.0}, "charges_of_unlike_sites_e": {"Pd1": -0.09, "Pd2": -0.2}, "mean_basin_volumes_Å3": {"Pd": 17.2, "Bi": 24.4, "As": 18.2}}, "structure": {"cell": {"a": 3.881, "b": 12.026, "c": 6.332}, "sites": [["Pd", "4d", 0, 0.1241, 0], ["Pd", "4d", 0, 0.3481, 0.1222], ["Bi", "2a", 0, 0, 0.419], ["As", "2b", 0, 0.5, 0.3807], ["As", "4d", 0, 0.2874, 0.7352]], "relaxed_in": "r²SCAN", "starting_structure": "a calculated one, made by putting other elements into a structure from the Materials Project or the Crystallography Open Database and relaxing it with the learned potential PET-OMat"}, "ground_state": {"method": "r²SCAN", "program": "our DFT code", "energy_above_hull_meV_per_atom": 36, "magnetic_order": "none"}, "run_times": {"this_property": ["Our DFT code, r²SCAN single point with Bader charges (8 atoms, 648 k-points): 53 s on 4 vCPUs (AMD EPYC)."]}}